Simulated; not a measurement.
{"formula": "HgCl", "space_group": "I4/mmm", "property": "the gap in a hybrid that is tuned to an exact condition in this crystal", "method": {"name": "an optimally tuned hybrid, starting from the crystal as relaxed in r²SCAN+rVV10", "program": "Our DFT code; Quantum ESPRESSO 7.5 and the patched development version 8.0dev_s227 for the tuning; Wannier90 4.0.3", "run_in": "an optimally tuned hybrid with spin–orbit coupling", "in_general": "It is a PBE-based variant of Wing et al.'s hybrid (arXiv:2012.03278). Exact exchange has a share 1/ε∞ at long range. At short range it is tuned until removing an electron from a valence Wannier function costs its level's depth. Elements beyond Ni bring spin–orbit coupling. On 16 simple solids' measured cells, ours missed measured gaps by 0.13 eV on average, 0.4 at worst, allowing for omitted zero-point motion. Quantum ESPRESSO gives the energies, Wannier90 the function, pydefect the images' term and our DFT code the bands. Our own scripts find the share and the function's level and spread, and take spin–orbit coupling and off-mesh edges from a simpler hybrid.", "caveats": ["With r²SCAN's permittivity in place of a hybrid's, this version's gaps lay 0.1 eV under the published method's on average in 16 solids, and 0.3 eV under at most."]}, "notes": ["The crystal as relaxed in r²SCAN+rVV10 was calculated, with no atom moved, in a hybrid based on PBE whose share of exact exchange changes smoothly with the distance between electrons, from one value to another, and is half-way at 1.3 Å. That distance, set by a range parameter of 0.2 per bohr, is held fixed. Quantum ESPRESSO and Wannier90 tuned the share, and our DFT code gave the bands.", "None of the solids behind this hybrid's stated error has an element beyond Ba, so its error here may be larger."], "caution": "Some of these results are doubtful; see the notes after them.", "values": {"band_gap_by_the_optimally_tuned_hybrid_in_eV": 4.11, "excess_of_the_least_direct_gap_over_the_band_gap_by_the_optimally_tuned_hybrid_in_eV": 0.63, "tuned_share_of_exact_exchange_at_short_range_in_%": 35.6, "spread_of_the_Wannier_function_that_it's_tuned_on_in_Å²": 1.55}, "structure": {"cell": {"a": 4.411, "c": 11.014}, "sites": [["Hg", "4e", 0, 0, 0.1161], ["Cl", "4e", 0, 0, 0.3389]], "relaxed_in": "r²SCAN+rVV10", "starting_structure": "a measured one from the Crystallography Open Database"}, "notes_on_the_results": {"notes": ["At long range the share is 20.5%, the inverse of the electronic permittivity, which by perturbation theory in r²SCAN is 4.88, the mean of the principal values 3.99, 3.99 and 6.67. One share is a rough description of screening that differs so much by direction.", "The share at short range was tuned on a Wannier function of the topmost isolated valence bands (8 per formula unit). Of the functions nearest to Cl, which make up 40% of the levels near the valence top, it had the highest mean level in a first trial. Its centre is at Cl, and its spread is 1.55 Å². The functions nearest to Hg make up 60%, and tuning on one of them could move the gap by a few tenths of an eV or more.", "In exact theory, taking an electron out of the highest filled level costs just that level's depth. A solid's bands are too spread out to show whether a hybrid obeys this, so it is asked of the function. In a cell of 36 atoms, with 0.44 eV added for the hole's periodic images, taking the electron out cost 0.21 eV more than the depth at a share of 28%, and 0.02 eV more than the depth at a share of 35%. A straight line through those gives the tuned share, 35.6%. An error of a tenth in the images' term would move that by 1.6 points.", "Band gap in the tuned hybrid, with spin–orbit coupling: 4.11 eV, indirect, from the zone-boundary point k = (0.5, 0, 0.5) to a point near k = (0, 0, 0.67). The least direct gap is 4.74 eV, at a point near k = (0, 0, 0.85). Without the coupling the band gap is 4.08 eV. Here k is in the reciprocal axes of the conventional cell."]}, "run_times": {"this_calculation": ["Our DFT code, r²SCAN DFPT permittivity and Born charges with their ground state (4 atoms, 75 k-points, 144-point k-mesh for the field's response in a reduced basis): 5.2 min on 4 vCPUs (Intel Xeon).", "pydefect, image-charge correction: 2 s on 4 vCPUs (AMD EPYC).", "Our DFT code, PBE-based global hybrid single point with band energies (4 atoms, 75 k-points, bands at 5 k-points): 12 s on 16 vCPUs (AMD EPYC).", "Our DFT code, range-separated hybrid single point (4 atoms, 75 k-points): 8 s on 16 vCPUs (Intel Xeon).", "Our DFT code, r²SCAN+SOC single point with band energies (4 atoms, 75 k-points, with a search for the band edges over many further k-points): 29 s on 16 vCPUs (Intel Xeon).", "Our DFT code, PBE-based global hybrid+SOC single point with band energies (4 atoms, 75 k-points, bands at 2 k-points): 43 s on 16 vCPUs (Intel Xeon)."]}}